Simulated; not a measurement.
{"formula": "LiVO(CO3)", "space_group": "P2_1/c", "property": "band gap", "method": {"name": "HSE06, without phonons or spin–orbit coupling", "program": "dft", "known_error": "In our tests on seven magnetic oxides of Ti or V, HSE06's gap was 0.9 to 2.2 eV wider than the measured one."}, "notes": ["The least direct gap is taken within one spin.", "HSE06's band edges were sought on its k-mesh, at points where the ground state's bands lie at or near their edges, and where its own levels pointed to a narrower gap. So a place that symmetry doesn't fix is usually taken from those bands, and is only rough.", "Excitations within a partly filled d shell can absorb light far below this gap.", "Coordinates of k are in the reciprocal axes of the conventional cell.", "The remaining notes are on the crystal's structure and ground state.", "r²SCAN+U can choose the wrong magnetic order, or give one to a crystal that really has none."], "caution": "The crystal's structure or ground state is in some doubt; see the notes after the results.", "structure": {"cell": {"a": 3.118, "b": 9.261, "c": 9.24, "beta": 91.61}, "sites": [["Li", "4e", 0.2496, 0.1927, 0.4078], ["V", "4e", 0.2629, 0.5612, 0.3813], ["C", "4e", 0.245, 0.6307, 0.8348], ["O", "4e", 0.2343, 0.5077, 0.7606], ["O", "4e", 0.2403, 0.6288, 0.9689], ["O", "4e", 0.2466, 0.1122, 0.9983], ["O", "4e", 0.2654, 0.7495, 0.7606]], "relaxed_in": "r²SCAN+U (U = 1 eV on V)", "starting_structure": "a calculated one from the Materials Project"}, "values": {"band_gap_eV": 2.7, "gap_type": "indirect", "valence_top_at": "near k = (0.2, 0, −0.2)", "conduction_bottom_at": "zone-boundary point k = (0.5, 0, 0)", "least_direct_gap_eV": 2.86, "least_direct_gap_at": "zone-boundary point k = (0.5, 0, 0)", "sizes_of_the_largest_moments_within_atomic_spheres_μB": {"V": 1.52}}, "ground_state": {"method": "r²SCAN+U", "program": "dft", "energy_above_hull_meV_per_atom": 41, "band_gap_eV": 1.22, "magnetic_order": "ferromagnetic", "kind_of_order_is_decided_in_this_method": false}, "notes_on_the_results": {"notes": ["Both edges belong to the majority spin.", "The remaining notes are on the crystal's structure and ground state.", "The magnetic order is undecided, since the lowest states are too close to rank with confidence.", "The gap depends on the order: in r²SCAN+U and on the same k-points, another state, with opposed spins and no net moment, has a gap that is 0.06 eV wider."]}, "run_times": {"this_property": ["HSE06 single point with band energies (28 atoms, 45 k-points, bands at 9 k-points, spin-polarised): 2.8 min on 16 vCPUs (AMD EPYC)."]}}